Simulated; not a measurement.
{"formula": "La2Ir2O7", "space_group": "Fd-3m", "property": "electric field gradients and quadrupole couplings", "method": {"name": "r²SCAN", "program": "dft", "known_error": "These runs use the DFT code's usual PAW data, as the ground state did."}, "notes": ["The gradients are for atoms at rest. Vzz is the tensor's principal value of largest size. A coupling is the size of eQVzz/h, for the isotope's tabulated quadrupole moment Q (Stone, IAEA, INDC(NDS)-0833, 2021). A site's number counts its element's sites in the structure's order.", "Spin–orbit coupling is left out, which can move the gradients at and beside Ir. In our tests it moved some heavy elements' by next to nothing, and Bi's in Bi₂Se₃ by over half.", "The gradient at Ir depends on how its open d shell is filled, which spin–orbit coupling, left out here, can change. In our tests on four salts of Fe with nearly degenerate d orbitals, the splittings were mostly 1.6 to 3 times too large.", "The remaining notes are on the crystal's structure and ground state.", "Without a U, r²SCAN can turn an insulating oxide or halide with moments into a metal.", "r²SCAN can give a metal moments that are too large, or that the real one lacks, and can choose the wrong order."], "caution": "Some of these results are doubtful; see the notes after them.", "values": {"sites": {"La": {"Vzz_1e21_V_per_m2": -19.5, "asymmetry": 0.05, "isotope": "139La", "quadrupole_coupling_size_MHz": 97.2, "highest_NQR_line_MHz": 20.8}, "Ir": {"Vzz_1e21_V_per_m2": -12.1, "asymmetry": 0.11, "Vzz_axis": "along ⟨111⟩", "isotope": "191Ir", "quadrupole_coupling_size_MHz": 238, "highest_NQR_line_MHz": 119}, "O1": {"Vzz_1e21_V_per_m2": -0.03}, "O2": {"Vzz_1e21_V_per_m2": 8.76, "asymmetry": 0.49, "isotope": "17O", "quadrupole_coupling_size_MHz": 5.42, "highest_NQR_line_MHz": 1.56}}}, "structure": {"origin_choice": 2, "cell": {"a": 10.495}, "sites": [["La", "16c", 0, 0, 0], ["Ir", "16d", 0.5, 0.5, 0.5], ["O", "8a", 0.125, 0.125, 0.125], ["O", "48f", 0.4214, 0.125, 0.125]], "relaxed_in": "r²SCAN", "starting_structure": "a calculated one from the Alexandria database"}, "ground_state": {"method": "r²SCAN", "program": "dft", "energy_above_hull_meV_per_atom": 22, "magnetic_order": "antiferromagnetic", "kind_of_order_is_decided_in_this_method": false}, "notes_on_the_results": {"notes": ["Among the atoms of Ir, Vzz lies along 4 different directions.", "By Löwdin's projections in the DFT code, Ir's d orbitals hold 7.04 electrons, and dxy + dx²−y² − (dxz + dyz)/2 − dz² is −0.32, with z along the axis of Vzz. These counts move charge from anions to cations, so they compare only between sites with like neighbours, and to about 0.03 electron. A positive imbalance makes Vzz more positive, but uneven p orbitals, which aren't counted, often outweigh it.", "The gradient at Ir is less sure than the known error says.", "At La, O1 and O2, a coarser mesh of k-points may change the gradient by up to a quarter, or by 0.04 × 10²¹ V/m² where it is small.", "At O1 the asymmetry comes out as 0.00, and 17O's coupling and highest NQR line as 0.021 and 0.006 MHz. Only Vzz is given as a value, and it shows only that the gradient is near zero, since in a metal so small a one may be mostly the k-mesh's noise.", "The gradients are those of the magnetic state, whose order, uneven filling of the orbitals or slight distortion can give a site a gradient or an asymmetry that the structure's symmetry forbids. Where it makes a site's atoms differ, the largest is given. Vzz runs from −0.03 to 0.00 at O1. An NQR line leaves out the hyperfine field of that order, which would split it.", "The remaining notes are on the crystal's structure and ground state.", "The magnetic order is undecided, since the lowest states are too close to rank with confidence."]}, "run_times": {"this_property": ["r²SCAN single point with electric field gradients (44 atoms, 245 k-points, spin-polarised): 2.2 min on 16 vCPUs (Intel Xeon).", "r²SCAN single point with electric field gradients on a coarser k-mesh as a check (44 atoms, 96 k-points, spin-polarised): 5.8 min on 4 vCPUs (Intel Xeon).", "r²SCAN single point (44 atoms, 216 k-points, spin-polarised): 91 s on 16 vCPUs (AMD EPYC).", "Together these used 84 vCPU-minutes."]}}